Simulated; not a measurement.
{"case": "Fe in place of Ga or In at the interface of In₀.₅Ga₀.₅P on GaAs(001)", "method": "The results below are calculated by density functional theory, and not measured. Each follows the name of its functional. The learned potential PET-MAD relaxed 101 starting structures. From its lowest and displacements of the best, r²SCAN in our DFT code (PAW, 500 eV, Gaussian smearing of 0.1 eV) relaxed 22 to 0.02 eV/Å on a shifted 3×3 k-mesh, and gave the listed sites' values on 7×7. The cell keeps the clean superlattice's size. HSE06, also in our DFT code, ran on the whole cell at r²SCAN's structures. Its value is its difference from r²SCAN on 2×2, added to r²SCAN's. Taking that on 2×2 with another shift instead moves the energies and shifts that are given by up to 0.04 eV. Band edges are the bulk crystal's in the same functional, placed in the cell by the potential at its atoms. A site has spin only where a moment is given, but HSE06 also allows it on the others that have no wide gap. Nothing has spin–orbit coupling.", "check_against_measurements": "Eight partition energies, of B, P and As between Si or Ge and SiGe and of Be and Zn at junctions on GaAs and InP, were compared with values worked out from measured concentrations, after scaling to the measured alloy where that differed. r²SCAN had the preferred side right in all eight and missed them by 0.05 eV (root mean square), and HSE06 by 0.07 eV, against 0.12 eV for guessing no preference. Arsenic was tested only against Ge, and the values on Si are means over two ordered alloys, of which that with 25% Ge gave P no preference. No measurement tested the segregation energies to the interface itself, the shifts, the offsets, any interstitial, any other dopant or host, or any other sort of junction.", "numerical_checks": "In 13 cases at such junctions, r²SCAN single points in VASP came within 0.02 eV of our DFT code's for one segregation energy each and any shift, and a finer k-mesh moved those by up to 0.02 eV. A longer search found no lower site for that energy. In eight more, with Li, Na, Cu, Br, Tl, Pb, Sc and Cd, r²SCAN in VASP came within 0.03 eV.", "limits": "This is one ordered interface at 0 K, with one dopant atom in each cell. It has no steps, dislocations, vacancies, clusters or second phases, which can dominate a real sample, and nothing tests whether so much of the dopant would dissolve.", "interface": "Calculated figures here are r²SCAN's, unless another method is named. The cell is a coherent (001) superlattice of 30 Å of GaAs and 27 Å of In₀.₅Ga₀.₅P, in the zinc-blende structure, at r²SCAN's lattice constant of GaAs (a = 5.667 Å). The In₀.₅Ga₀.₅P is compressed by 0.2% in the plane. The In₀.₅Ga₀.₅P is an ordered stand-in for the random alloy, in which every P has two In and two Ga neighbours. Its cations have the CuAu order, along an axis in the interface's plane. At both interfaces the GaAs ends in As, which bonds to In and Ga. The atoms and the period were relaxed in r²SCAN from the ideal lattice's sites. No intermixed or stepped interface was tried, and there are no dislocations.", "definitions": "The segregation energy is that of the cell with Fe on the lowest site found at the interface, less that with it on the lowest found in one side's interior, both in place of Ga or In. It is negative where the dopant prefers the interface, which reaches from about 5.2 Å under the boundary to 2.9 Å over it. The boundary is the height at which GaAs, below, meets In₀.₅Ga₀.₅P. The energies in sites count from that lowest site at the interface. Every cell is neutral and has one dopant, so in an interior too the dopants form a sheet. Its carriers can pass to the other side, 1 to 2 nm away, so that reference isn't a bulk crystal's at a set Fermi level. The shift is the rise that the dopant gives to the bands of In₀.₅Ga₀.₅P against those of GaAs, from the electrostatic potential at each side's deep atoms, followed along its slope to the boundary. Only one of the cell's two interfaces is doped. An offset is the edge of In₀.₅Ga₀.₅P less that of GaAs. Sites that replace different atoms are compared at the chemical potentials that the crystals GaAs, GaP and InP set. It wasn't tried in place of As or P or as an interstitial, where it may lie lower.", "warnings": ["There is no value at a lower density, so how far the results are from a lone dopant's is untested."], "dopant_density_in_1e14_per_cm2": 1.56, "segregation_energy_eV": {"from the interior of GaAs": {"r2SCAN": -0.16, "HSE06": null}, "from the interior of In₀.₅Ga₀.₅P": {"r2SCAN": 0.02, "HSE06": null}}, "band_offset_shift_eV": {"r2SCAN": 0.04, "HSE06": null}, "lowest_site_at_the_interface": {"relaxed_in": "r2SCAN", "place": "the first atomic layer of In₀.₅Ga₀.₅P", "sort": "in place of Ga", "height_over_the_boundary_A": 0.8, "neighbours": "2 P at 2.34 Å and 2 As at 2.44 Å", "replaces_atom": 87, "moment_muB": {"r2SCAN": 5.0}}, "partition_energy_eV": {"inside In₀.₅Ga₀.₅P less inside GaAs": {"r2SCAN": -0.18, "HSE06": -0.16}}, "band_offsets_eV": {"r2SCAN": {"clean": {"valence": -0.23, "conduction": 0.2}, "doped": {"valence": -0.19, "conduction": 0.24}}, "HSE06": {"clean": {"valence": -0.27, "conduction": 0.16}}}, "sites": [{"relaxed_in": "r2SCAN", "place": "the interior of GaAs", "sort": "in place of Ga", "height_over_the_boundary_A": -16.3, "neighbours": "4 As at 2.43 Å", "replaces_atom": 37, "moment_muB": {"r2SCAN": 5.0}, "counts_as_the_interface": false, "energy_eV": {"r2SCAN": 0.16, "HSE06": null}}, {"relaxed_in": "r2SCAN", "place": "the eighth atomic layer of GaAs", "sort": "in place of Ga", "height_over_the_boundary_A": -10.7, "neighbours": "4 As at 2.43 Å", "replaces_atom": 53, "moment_muB": {"r2SCAN": 5.0}, "counts_as_the_interface": false, "energy_eV": {"r2SCAN": 0.16}}, {"relaxed_in": "r2SCAN", "place": "the fourth atomic layer of GaAs", "sort": "in place of Ga", "height_over_the_boundary_A": -5.0, "neighbours": "4 As at 2.43 to 2.44 Å", "replaces_atom": 71, "moment_muB": {"r2SCAN": 5.0}, "counts_as_the_interface": true, "energy_eV": {"r2SCAN": 0.16}, "band_offset_shift_eV": {"r2SCAN": 0.0}}, {"relaxed_in": "r2SCAN", "place": "the second atomic layer of GaAs", "sort": "in place of Ga", "height_over_the_boundary_A": -2.1, "neighbours": "4 As at 2.42 to 2.44 Å", "replaces_atom": 79, "moment_muB": {"r2SCAN": 5.0}, "counts_as_the_interface": true, "energy_eV": {"r2SCAN": 0.12}, "band_offset_shift_eV": {"r2SCAN": 0.0}}, {"relaxed_in": "r2SCAN", "place": "the first atomic layer of In₀.₅Ga₀.₅P", "sort": "in place of In", "height_over_the_boundary_A": 0.8, "neighbours": "2 P at 2.36 Å and 2 As at 2.45 Å", "replaces_atom": 85, "moment_muB": {"r2SCAN": 5.0}, "counts_as_the_interface": true, "energy_eV": {"r2SCAN": 0.09, "HSE06": 0.06}, "band_offset_shift_eV": {"r2SCAN": 0.01, "HSE06": null}}, {"relaxed_in": "r2SCAN", "place": "the first atomic layer of In₀.₅Ga₀.₅P", "sort": "in place of Ga", "height_over_the_boundary_A": 0.8, "neighbours": "2 P at 2.34 Å and 2 As at 2.44 Å", "replaces_atom": 87, "moment_muB": {"r2SCAN": 5.0}, "counts_as_the_interface": true, "energy_eV": {"r2SCAN": 0.0, "HSE06": 0.0}, "band_offset_shift_eV": {"r2SCAN": 0.04, "HSE06": null}}, {"relaxed_in": "r2SCAN", "place": "the interior of In₀.₅Ga₀.₅P", "sort": "in place of In", "height_over_the_boundary_A": 12.1, "neighbours": "4 P at 2.37 Å", "replaces_atom": 117, "moment_muB": {"r2SCAN": 5.0}, "counts_as_the_interface": false, "energy_eV": {"r2SCAN": 0.04}}, {"relaxed_in": "r2SCAN", "place": "the interior of In₀.₅Ga₀.₅P", "sort": "in place of Ga", "height_over_the_boundary_A": 12.1, "neighbours": "4 P at 2.36 Å", "replaces_atom": 119, "moment_muB": {"r2SCAN": 5.0}, "counts_as_the_interface": false, "energy_eV": {"r2SCAN": -0.02, "HSE06": null}}], "change_in_an_electrons_potential_energy": {"about": "In r²SCAN, with the dopant on that lowest site: the median over the other atoms in slices of 4 Å, against the deep atoms of GaAs.", "height_over_the_boundary_A": [-29, -26, -22, -18, -13, -10, -6, -2, 2, 6, 10, 14, 18, 22, 26], "eV": [0.01, 0.01, 0.0, 0.0, 0.0, 0.0, 0.0, 0.03, 0.04, 0.02, 0.02, 0.02, 0.01, 0.01, 0.01]}, "why_null": ["For HSE06's segregation energy from GaAs: HSE06's two k-meshes disagree, giving −0.15 and +0.00 eV.", "For HSE06's segregation energy from In₀.₅Ga₀.₅P: HSE06's two k-meshes disagree, giving +0.02 and +0.17 eV.", "For HSE06's shift and a shift in sites: HSE06's two k-meshes disagree, giving +0.03 and +0.38 eV.", "For an energy in sites: HSE06's two k-meshes disagree, giving +0.15 and +0.00 eV.", "For a shift in sites: HSE06's two k-meshes disagree, giving +0.01 and +0.34 eV.", "For an energy in sites: HSE06's two k-meshes disagree, giving −0.02 and −0.17 eV."], "structures": {"about": "Cartesian positions in Å, both relaxed in r²SCAN. The doped one has the lowest site at the interface, and began from PET-MAD's relaxed structure. Atoms count from 1.", "cell": [[8.0147, 0.0, 0.0], [0.0, 8.0147, 0.0], [0.0, 0.0, 56.9266]], "boundary_z": 29.83, "clean": ["As 4.111 2.027 0.758", "As 0.104 6.034 0.758", "As 3.902 5.989 0.758", "As -0.105 1.981 0.758", "Ga 0.000 0.000 2.186", "Ga 4.007 4.008 2.186", "Ga 4.007 0.001 2.144", "Ga -0.001 4.008 2.144", "As 2.012 0.024 3.584", "As 6.020 4.031 3.584", "As 6.001 -0.023 3.584", "As 1.994 3.984 3.584", "Ga 2.003 2.004 5.021", "Ga 6.010 6.011 5.021", "Ga 2.003 6.011 4.979", "Ga 6.011 2.004 4.979", "As 4.016 2.007 6.417", "As 0.009 6.014 6.417", "As 3.998 6.009 6.417", "As -0.009 2.001 6.417", "Ga 0.000 0.000 7.835", "Ga 4.007 4.008 7.836", "Ga 4.007 0.000 7.831", "Ga -0.001 4.008 7.831", "As 2.004 0.003 9.249", "As 6.011 4.010 9.250", "As 6.010 -0.002 9.250", "As 2.002 4.005 9.250", "Ga 2.003 2.004 10.668", "Ga 6.010 6.011 10.668", "Ga 2.003 6.011 10.664", "Ga 6.011 2.004 10.664", "As 4.008 2.004 12.082", "As 0.001 6.011 12.082", "As 4.006 6.011 12.082", "As -0.001 2.004 12.082", "Ga 0.000 0.000 13.499", "Ga 4.007 4.007 13.499", "Ga 4.007 0.000 13.499", "Ga 0.000 4.007 13.499", "As 2.003 0.000 14.915", "As 6.010 4.007 14.915", "As 6.011 0.000 14.915", "As 2.004 4.007 14.915", "Ga 2.004 2.003 16.332", "Ga 6.011 6.011 16.332", "Ga 2.003 6.011 16.332", "Ga 6.011 2.004 16.332", "As 4.007 2.002 17.748", "As 0.000 6.009 17.748", "As 4.007 6.012 17.748", "As 0.000 2.004 17.748", "Ga 0.000 -0.001 19.162", "Ga 4.007 4.007 19.162", "Ga 4.007 0.000 19.167", "Ga 0.000 4.007 19.167", "As 2.001 -0.002 20.581", "As 6.008 4.006 20.581", "As 6.013 0.000 20.581", "As 2.006 4.008 20.581", "Ga 2.003 2.003 21.995", "Ga 6.011 6.011 21.995", "Ga 2.003 6.010 21.999", "Ga 6.010 2.003 22.000", "As 4.004 1.994 23.413", "As -0.003 6.001 23.413", "As 4.009 6.020 23.413", "As 0.002 2.012 23.414", "Ga -0.001 -0.001 24.809", "Ga 4.007 4.007 24.809", "Ga 4.006 0.000 24.851", "Ga -0.001 4.007 24.851", "As 1.979 -0.009 26.246", "As 5.987 3.998 26.246", "As 6.033 0.009 26.246", "As 2.026 4.016 26.246", "Ga 2.003 2.004 27.644", "Ga 6.010 6.011 27.644", "Ga 2.002 6.011 27.686", "Ga 6.010 2.003 27.686", "As 3.983 1.899 29.072", "As -0.024 5.906 29.072", "As 4.029 6.116 29.072", "As 0.022 2.108 29.071", "In -0.001 0.000 30.570", "In 4.006 4.007 30.571", "Ga 4.006 0.000 30.624", "Ga -0.001 4.007 30.624", "P 2.076 -0.110 32.015", "P 6.084 3.898 32.015", "P 5.936 0.110 32.015", "P 1.929 4.117 32.015", "In 2.003 2.004 33.413", "In 6.010 6.012 33.413", "Ga 2.002 6.011 33.458", "Ga 6.010 2.004 33.458", "P 4.082 1.916 34.856", "P 0.075 5.923 34.856", "P 3.931 6.100 34.856", "P -0.077 2.092 34.856", "In -0.001 0.000 36.274", "In 4.006 4.008 36.274", "Ga 4.006 0.000 36.279", "Ga -0.001 4.008 36.279", "P 2.088 -0.088 37.697", "P 6.095 3.919 37.697", "P 5.925 0.089 37.697", "P 1.918 4.096 37.697", "In 2.003 2.004 39.115", "In 6.010 6.011 39.115", "Ga 2.003 6.011 39.119", "Ga 6.010 2.004 39.119", "P 4.091 1.918 40.537", "P 0.084 5.926 40.537", "P 3.922 6.097 40.537", "P -0.086 2.090 40.537", "In -0.001 0.001 41.958", "In 4.007 4.008 41.958", "Ga 4.007 0.000 41.958", "Ga 0.000 4.008 41.958", "P 2.089 -0.085 43.378", "P 6.097 3.922 43.378", "P 5.924 0.086 43.378", "P 1.917 4.094 43.378", "In 2.003 2.004 44.798", "In 6.010 6.011 44.799", "Ga 2.003 6.012 44.799", "Ga 6.010 2.004 44.798", "P 4.093 1.919 46.219", "P 0.085 5.927 46.219", "P 3.921 6.096 46.219", "P -0.087 2.089 46.219", "In 0.000 0.001 47.642", "In 4.007 4.008 47.642", "Ga 4.007 0.000 47.637", "Ga 0.000 4.008 47.637", "P 2.092 -0.084 49.060", "P 6.099 3.923 49.060", "P 5.922 0.085 49.060", "P 1.915 4.093 49.060", "In 2.003 2.004 50.482", "In 6.010 6.011 50.482", "Ga 2.003 6.012 50.477", "Ga 6.010 2.004 50.477", "P 4.095 1.928 51.900", "P 0.088 5.936 51.900", "P 3.918 6.087 51.900", "P -0.089 2.080 51.900", "In -0.001 0.000 53.343", "In 4.007 4.008 53.343", "Ga 4.007 0.000 53.299", "Ga 0.000 4.008 53.299", "P 2.113 -0.073 54.741", "P 6.120 3.934 54.742", "P 5.901 0.074 54.741", "P 1.894 4.081 54.742", "In 2.003 2.004 56.186", "In 6.010 6.012 56.186", "Ga 2.003 6.011 56.133", "Ga 6.010 2.004 56.133"], "doped": ["As 4.133 2.020 0.775", "As 0.126 6.027 0.775", "As 3.923 5.981 0.775", "As -0.084 1.974 0.775", "Ga 0.021 -0.007 2.203", "Ga 4.028 4.000 2.203", "Ga 4.028 -0.007 2.160", "Ga 0.021 4.000 2.160", "As 2.034 0.017 3.601", "As 6.041 4.024 3.601", "As 6.023 -0.030 3.601", "As 2.015 3.977 3.601", "Ga 2.025 1.997 5.039", "Ga 6.032 6.004 5.039", "Ga 2.025 6.004 4.996", "Ga 6.032 1.997 4.996", "As 4.038 2.000 6.435", "As 0.030 6.007 6.435", "As 4.019 6.002 6.435", "As 0.012 1.994 6.435", "Ga 0.021 -0.007 7.854", "Ga 4.028 4.001 7.854", "Ga 4.028 -0.007 7.849", "Ga 0.021 4.001 7.849", "As 2.026 -0.004 9.269", "As 6.033 4.003 9.269", "As 6.031 -0.009 9.269", "As 2.024 3.998 9.269", "Ga 2.025 1.997 10.688", "Ga 6.032 6.004 10.688", "Ga 2.025 6.004 10.683", "Ga 6.032 1.997 10.683", "As 4.029 1.997 12.102", "As 0.022 6.004 12.102", "As 4.027 6.004 12.102", "As 0.020 1.997 12.102", "Ga 0.021 -0.007 13.519", "Ga 4.028 4.001 13.519", "Ga 4.028 -0.007 13.519", "Ga 0.021 4.001 13.519", "As 2.024 -0.007 14.936", "As 6.032 4.001 14.936", "As 6.032 -0.007 14.936", "As 2.025 4.000 14.936", "Ga 2.025 1.997 16.353", "Ga 6.032 6.004 16.353", "Ga 2.025 6.004 16.353", "Ga 6.032 1.997 16.353", "As 4.028 1.995 17.770", "As 0.021 6.003 17.770", "As 4.029 6.005 17.770", "As 0.021 1.997 17.770", "Ga 0.021 -0.007 19.185", "Ga 4.028 4.000 19.185", "Ga 4.028 -0.007 19.190", "Ga 0.021 4.000 19.189", "As 2.022 -0.008 20.605", "As 6.029 3.999 20.604", "As 6.035 -0.006 20.605", "As 2.027 4.001 20.604", "Ga 2.025 1.997 22.019", "Ga 6.032 6.003 22.019", "Ga 2.026 6.003 22.023", "Ga 6.031 1.997 22.023", "As 4.026 1.987 23.439", "As 0.019 5.995 23.437", "As 4.031 6.013 23.439", "As 0.023 2.005 23.437", "Ga 0.021 -0.007 24.835", "Ga 4.028 4.000 24.835", "Ga 4.029 -0.007 24.877", "Ga 0.021 4.000 24.874", "As 2.002 -0.016 26.271", "As 6.011 3.991 26.270", "As 6.055 0.001 26.271", "As 2.046 4.009 26.271", "Ga 2.030 1.998 27.672", "Ga 6.028 6.002 27.672", "Ga 2.024 6.003 27.711", "Ga 6.033 1.997 27.711", "As 4.011 1.846 29.099", "As -0.003 5.904 29.100", "As 4.047 6.155 29.099", "As 0.046 2.097 29.100", "In 0.022 -0.007 30.614", "In 4.029 4.001 30.572", "Fe 4.029 -0.007 30.687", "Ga 0.022 4.000 30.648", "P 2.118 -0.139 32.039", "P 6.103 3.899 32.032", "P 5.940 0.126 32.039", "P 1.956 4.102 32.032", "In 2.030 1.985 33.428", "In 6.028 6.016 33.428", "Ga 2.016 5.993 33.486", "Ga 6.043 2.008 33.486", "P 4.108 1.909 34.877", "P 0.089 5.912 34.882", "P 3.951 6.093 34.878", "P -0.045 2.090 34.882", "In 0.022 -0.006 36.293", "In 4.029 4.001 36.294", "Ga 4.029 -0.006 36.299", "Ga 0.022 4.001 36.307", "P 2.110 -0.094 37.717", "P 6.116 3.911 37.720", "P 5.948 0.081 37.717", "P 1.942 4.092 37.720", "In 2.025 1.998 39.135", "In 6.033 6.005 39.135", "Ga 2.026 6.007 39.141", "Ga 6.032 1.995 39.141", "P 4.113 1.911 40.558", "P 0.106 5.919 40.558", "P 3.945 6.091 40.558", "P -0.063 2.083 40.558", "In 0.021 -0.006 41.978", "In 4.029 4.001 41.977", "Ga 4.028 -0.006 41.978", "Ga 0.021 4.001 41.978", "P 2.111 -0.093 43.398", "P 6.118 3.915 43.398", "P 5.946 0.080 43.398", "P 1.939 4.087 43.398", "In 2.025 1.997 44.818", "In 6.032 6.004 44.818", "Ga 2.025 6.004 44.818", "Ga 6.032 1.997 44.818", "P 4.115 1.912 46.238", "P 0.107 5.919 46.238", "P 3.943 6.089 46.238", "P -0.065 2.082 46.238", "In 0.021 -0.007 47.660", "In 4.029 4.000 47.660", "Ga 4.029 -0.007 47.655", "Ga 0.021 4.000 47.655", "P 2.113 -0.092 49.078", "P 6.121 3.916 49.078", "P 5.944 0.078 49.078", "P 1.936 4.085 49.078", "In 2.025 1.997 50.500", "In 6.032 6.004 50.500", "Ga 2.025 6.004 50.495", "Ga 6.032 1.997 50.495", "P 4.117 1.921 51.917", "P 0.110 5.929 51.917", "P 3.940 6.079 51.917", "P -0.067 2.072 51.917", "In 0.021 -0.007 53.360", "In 4.028 4.000 53.360", "Ga 4.029 -0.007 53.315", "Ga 0.021 4.000 53.315", "P 2.135 -0.080 54.758", "P 6.142 3.927 54.758", "P 5.922 0.066 54.758", "P 1.915 4.074 54.758", "In 2.025 1.997 56.203", "In 6.032 6.004 56.203", "Ga 2.025 6.004 56.148", "Ga 6.032 1.997 56.148"]}, "run_times": ["r²SCAN relaxation in our DFT code (160 atoms): 186 s on 16 vCPUs (AMD EPYC).", "search of the dopant's sites with the learned potential PET-MAD (160 atoms): 318 s on 16 vCPUs (AMD EPYC).", "r²SCAN relaxation in our DFT code, 22 runs (160 atoms): 407 to 827 s each on 32 vCPUs (AMD EPYC).", "r²SCAN single point in our DFT code, 12 runs (2 to 160 atoms): 6 to 292 s each on 16 vCPUs (AMD EPYC).", "r²SCAN single point in our DFT code, 8 runs (160 atoms): 664 to 1,300 s each on 60 vCPUs (AMD EPYC, Intel Xeon).", "r²SCAN single point in our DFT code (160 atoms): 424 s on 32 vCPUs (AMD EPYC).", "HSE06 single point in our DFT code, 2 runs (160 atoms): 162 s each on 32 vCPUs (AMD EPYC).", "HSE06 single point in our DFT code, 8 runs (160 atoms): 217 to 1,043 s each on 60 vCPUs (AMD EPYC, Intel Xeon).", "run in our DFT code that needed a larger machine, 2 runs (160 atoms): 446 to 607 s each on 60 vCPUs (Intel Xeon).", "HSE06 single point in our DFT code, 2 runs (2 atoms): 9 to 13 s each on 16 vCPUs (AMD EPYC).", "r²SCAN band edges of a bulk crystal in our DFT code, 4 runs (2 to 8 atoms): 2 to 15 s each on 16 vCPUs (AMD EPYC).", "HSE06 band edges of a bulk crystal in our DFT code, 2 runs (2 to 8 atoms): 8 to 30 s each on 16 vCPUs (AMD EPYC)."]}